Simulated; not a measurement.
{"material": "amorphous Si₀.₇Sr₀.₃O₁.₇ on 4H-SiC", "family": "amorphous insulators on GaN and silicon carbide", "design": {"channel": "4H-SiC", "host": "Si", "guest": "Sr", "share": 0.3, "nitrogen": 0}, "what": "one periodic stack of amorphous Si₀.₇Sr₀.₃O₁.₇ and 4H-SiC(0001), with two interfaces", "formula": "Sr12C120H24O80Si148", "method": "Quenched from the melt with the learned potential PET-MAD, and partly relaxed in r²SCAN with the channel's inner planes held. The barriers use this stack's line-up, HSE06 edges for the channel, and dielectric-dependent PBE0 edges for the vibrating glass. The channel is two mirrored halves, whose backs are capped with hydrogen and face each other across a gap.", "check_against_measurements": {"summary": "Barriers for holes were compared with 18 photoemission values from three groups, mostly of simple oxides on GaN. A change of insulator within one group's values was 0.63 eV off, against 1.03 eV for predicting no change, but among the metal oxides alone it was hardly better than predicting no change. Barriers for electrons failed the same check (1.6 eV off, no better than no change), and oxynitrides, the interface's own dipole and the other properties are unchecked.", "properties": {"barrier for holes": {"bar": "missed, with an error in a change of 0.63 eV, where 0.5 was allowed and predicting no change gives 1.03", "least_change_taken_as_resolved": "0.65 eV"}}, "failed": {"barrier for electrons": "an error in a change of 1.63 eV, against a bar of 0.50 and 1.60 for predicting no change"}}, "known_limit": "Against 12 measured cases on GaN and SiC, ten of this method's conduction edges were within about 0.8 eV, as often high as low. MgO's was about 3 eV too low, and that of an oxide of Al and Ti 1.5 eV too high. So a change in the barrier for electrons between insulators was no better than predicting none.", "caveats": ["By our own rule, a cell is partly crystallised if its cations' strongest Bragg peak is over half a perfect crystal's. Glassy ones have 0.15 to 0.4 of it, and some lie between.", "The hybrid's gaps of these glasses can miss those of real films by about 2 eV either way. Silica's is 9.9 eV against a measured 8.9 (Afanas'ev and Stesmans, 2000), and MgO's barriers on GaN are 2.3 eV for holes and 0.1 for electrons, against a measured 1.2 and 2.8 (Supardan and colleagues, 2019)."], "against_photoemission": "This very pair wasn't compared. In the check's SiO₂ on 4H-SiC, the insulator's conduction edge over the channel's valence edge is 0.13 eV above one group's measured value, and the barrier for holes is 0.88 eV above one group's measured value. This design may miss by another amount.", "quench_ps": 13.8, "partly_crystallised": false, "strongest_bragg_peak_of_the_cations": 0.258, "barriers_ev": {"electrons": 1.892, "holes": 2.894}, "r2scan_gap_at_one_k_point_ev": 3.012, "largest_force_left_ev_angstrom": 0.301, "structure_from_learned_potential": {"lattice_angstrom": [[9.228, 5.328, 0.0], [-9.228, 5.328, 0.0], [0.0, 0.0, 47.933]], "sites_fractional": [["Si", 0.9991, 0.5025, 0.57], ["Si", 0.1645, 0.8358, 0.5698], ["Si", 0.0004, 0.0019, 0.5706], ["Si", 0.1608, 0.3384, 0.5734], ["Si", 0.3362, 0.6687, 0.5712], ["Si", 0.3353, 0.1702, 0.5729], ["Si", 0.5051, 0.5047, 0.5727], ["Si", 0.671, 0.8403, 0.5733], ["Si", 0.4929, 0.9927, 0.5728], ["Si", 0.6678, 0.3339, 0.5703], ["Si", 0.8343, 0.6701, 0.5703], ["Si", 0.84, 0.1737, 0.5717], ["C", 0.1684, 0.6696, 0.5585], ["C", 0.3334, 0.0032, 0.559], ["C", 0.1685, 0.172, 0.5603], ["C", 0.3344, 0.5001, 0.5601], ["C", 0.5013, 0.8344, 0.5584], ["C", 0.5004, 0.3356, 0.5591], ["C", 0.6676, 0.6704, 0.559], ["C", 0.8367, 0.0057, 0.5586], ["C", 0.6645, 0.1627, 0.56], ["C", 0.8326, 0.5025, 0.5578], ["C", 0.9995, 0.8356, 0.5567], ["C", 0.0002, 0.3376, 0.557], ["Si", 0.1672, 0.6671, 0.519], ["Si", 0.3337, 0.0009, 0.5193], ["Si", 0.167, 0.168, 0.5199], ["Si", 0.3335, 0.4998, 0.5198], ["Si", 0.5005, 0.8338, 0.5194], ["Si", 0.4996, 0.3338, 0.5194], ["Si", 0.6665, 0.6674, 0.5195], ["Si", 0.8337, 0.001, 0.5193], ["Si", 0.666, 0.165, 0.5197], ["Si", 0.8331, 0.5004, 0.5187], ["Si", 0.9996, 0.8337, 0.5183], ["Si", 0.0001, 0.3336, 0.5186], ["C", 0.1667, 0.5, 0.5062], ["C", 0.3333, 0.8333, 0.5062], ["C", 0.1667, 1.0, 0.5062], ["C", 0.3333, 0.3333, 0.5062], ["C", 0.5, 0.6667, 0.5062], ["C", 0.5, 0.1667, 0.5062], ["C", 0.6667, 0.5, 0.5062], ["C", 0.8333, 0.8333, 0.5062], ["C", 0.6667, 1.0, 0.5062], ["C", 0.8333, 0.3333, 0.5062], ["C", 0.0, 0.6667, 0.5062], ["C", 0.0, 0.1667, 0.5062], ["Si", 0.1667, 0.5, 0.4667], ["Si", 0.3333, 0.8333, 0.4667], ["Si", 0.1667, 1.0, 0.4667], ["Si", 0.3333, 0.3333, 0.4667], ["Si", 0.5, 0.6667, 0.4667], ["Si", 0.5, 0.1667, 0.4667], ["Si", 0.6667, 0.5, 0.4667], ["Si", 0.8333, 0.8333, 0.4667], ["Si", 0.6667, 1.0, 0.4667], ["Si", 0.8333, 0.3333, 0.4667], ["Si", 0.0, 0.6667, 0.4667], ["Si", 0.0, 0.1667, 0.4667], ["C", 0.1667, 0.6667, 0.4535], ["C", 0.3333, 0.0, 0.4535], ["C", 0.1667, 0.1667, 0.4535], ["C", 0.3333, 0.5, 0.4535], ["C", 0.5, 0.8333, 0.4535], ["C", 0.5, 0.3333, 0.4535], ["C", 0.6667, 0.6667, 0.4535], ["C", 0.8333, 0.0, 0.4535], ["C", 0.6667, 0.1667, 0.4535], ["C", 0.8333, 0.5, 0.4535], ["C", 0.0, 0.8333, 0.4535], ["C", 0.0, 0.3333, 0.4535], ["Si", 0.1667, 0.6667, 0.4141], ["Si", 0.3333, 0.0, 0.4141], ["Si", 0.1667, 0.1667, 0.4141], ["Si", 0.3333, 0.5, 0.4141], ["Si", 0.5, 0.8333, 0.4141], ["Si", 0.5, 0.3333, 0.4141], ["Si", 0.6667, 0.6667, 0.4141], ["Si", 0.8333, 0.0, 0.4141], ["Si", 0.6667, 0.1667, 0.4141], ["Si", 0.8333, 0.5, 0.4141], ["Si", 0.0, 0.8333, 0.4141], ["Si", 0.0, 0.3333, 0.4141], ["C", 1.0, 0.5, 0.4011], ["C", 0.1667, 0.8333, 0.4011], ["C", 0.0, 0.0, 0.4011], ["C", 0.1667, 0.3333, 0.4011], ["C", 0.3333, 0.6667, 0.4011], ["C", 0.3333, 0.1667, 0.4011], ["C", 0.5, 0.5, 0.4011], ["C", 0.6667, 0.8333, 0.4011], ["C", 0.5, 1.0, 0.4011], ["C", 0.6667, 0.3333, 0.4011], ["C", 0.8333, 0.6667, 0.4011], ["C", 0.8333, 0.1667, 0.4011], ["Si", 1.0, 0.5, 0.3616], ["Si", 0.1667, 0.8333, 0.3616], ["Si", 0.0, 0.0, 0.3616], ["Si", 0.1667, 0.3333, 0.3616], ["Si", 0.3333, 0.6667, 0.3616], ["Si", 0.3333, 0.1667, 0.3616], ["Si", 0.5, 0.5, 0.3616], ["Si", 0.6667, 0.8333, 0.3616], ["Si", 0.5, 1.0, 0.3616], ["Si", 0.6667, 0.3333, 0.3616], ["Si", 0.8333, 0.6667, 0.3616], ["Si", 0.8333, 0.1667, 0.3616], ["C", 0.1667, 0.6667, 0.3484], ["C", 0.3333, 0.0, 0.3484], ["C", 0.1667, 0.1667, 0.3484], ["C", 0.3333, 0.5, 0.3484], ["C", 0.5, 0.8333, 0.3484], ["C", 0.5, 0.3333, 0.3484], ["C", 0.6667, 0.6667, 0.3484], ["C", 0.8333, 0.0, 0.3484], ["C", 0.6667, 0.1667, 0.3484], ["C", 0.8333, 0.5, 0.3484], ["C", 0.0, 0.8333, 0.3484], ["C", 0.0, 0.3333, 0.3484], ["H", 0.1667, 0.6667, 0.3261], ["H", 0.3333, 0.0, 0.3261], ["H", 0.1667, 0.1667, 0.3261], ["H", 0.3333, 0.5, 0.3261], ["H", 0.5, 0.8333, 0.3261], ["H", 0.5, 0.3333, 0.3261], ["H", 0.6667, 0.6667, 0.3261], ["H", 0.8333, 0.0, 0.3261], ["H", 0.6667, 0.1667, 0.3261], ["H", 0.8333, 0.5, 0.3261], ["H", 0.0, 0.8333, 0.3261], ["H", 0.0, 0.3333, 0.3261], ["Si", 0.9977, 0.4996, 0.0009], ["Si", 0.166, 0.834, 0.0011], ["Si", 0.9986, 0.0012, 0.0007], ["Si", 0.1646, 0.335, 0.0011], ["Si", 0.3302, 0.6658, 0.001], ["Si", 0.3326, 0.1656, 0.0001], ["Si", 0.4957, 0.4997, 0.9994], ["Si", 0.6702, 0.8382, 0.9989], ["Si", 0.4956, 0.0012, 0.9993], ["Si", 0.6649, 0.3325, 0.9979], ["Si", 0.8306, 0.6651, 0.997], ["Si", 0.8313, 0.1667, 0.001], ["C", 0.1645, 0.6671, 0.0139], ["C", 0.332, 0.0003, 0.0143], ["C", 0.1665, 0.1679, 0.0126], ["C", 0.332, 0.5005, 0.014], ["C", 0.5, 0.8344, 0.0114], ["C", 0.4983, 0.3341, 0.0123], ["C", 0.6657, 0.6678, 0.0113], ["C", 0.8328, 0.0009, 0.0143], ["C", 0.6637, 0.1652, 0.0126], ["C", 0.8317, 0.5013, 0.012], ["C", 0.9967, 0.8319, 0.0121], ["C", 0.9971, 0.333, 0.014], ["Si", 0.1662, 0.6667, 0.0529], ["Si", 0.3336, 0.0003, 0.0529], ["Si", 0.1669, 0.167, 0.0525], ["Si", 0.3334, 0.5, 0.0529], ["Si", 0.5005, 0.8339, 0.052], ["Si", 0.4998, 0.3335, 0.052], ["Si", 0.6669, 0.6669, 0.0517], ["Si", 0.833, 0.9999, 0.053], ["Si", 0.6658, 0.1664, 0.0522], ["Si", 0.8328, 0.5006, 0.0519], ["Si", 0.9988, 0.8325, 0.0521], ["Si", 0.9993, 0.3332, 0.053], ["C", 0.1667, 0.5, 0.0655], ["C", 0.3333, 0.8333, 0.0655], ["C", 0.1667, 1.0, 0.0655], ["C", 0.3333, 0.3333, 0.0655], ["C", 0.5, 0.6667, 0.0655], ["C", 0.5, 0.1667, 0.0655], ["C", 0.6667, 0.5, 0.0655], ["C", 0.8333, 0.8333, 0.0655], ["C", 0.6667, 1.0, 0.0655], ["C", 0.8333, 0.3333, 0.0655], ["C", 0.0, 0.6667, 0.0655], ["C", 0.0, 0.1667, 0.0655], ["Si", 0.1667, 0.5, 0.1051], ["Si", 0.3333, 0.8333, 0.1051], ["Si", 0.1667, 1.0, 0.1051], ["Si", 0.3333, 0.3333, 0.1051], ["Si", 0.5, 0.6667, 0.1051], ["Si", 0.5, 0.1667, 0.1051], ["Si", 0.6667, 0.5, 0.1051], ["Si", 0.8333, 0.8333, 0.1051], ["Si", 0.6667, 1.0, 0.1051], ["Si", 0.8333, 0.3333, 0.1051], ["Si", 0.0, 0.6667, 0.1051], ["Si", 0.0, 0.1667, 0.1051], ["C", 0.1667, 0.6667, 0.1182], ["C", 0.3333, 0.0, 0.1182], ["C", 0.1667, 0.1667, 0.1182], ["C", 0.3333, 0.5, 0.1182], ["C", 0.5, 0.8333, 0.1182], ["C", 0.5, 0.3333, 0.1182], ["C", 0.6667, 0.6667, 0.1182], ["C", 0.8333, 0.0, 0.1182], ["C", 0.6667, 0.1667, 0.1182], ["C", 0.8333, 0.5, 0.1182], ["C", 0.0, 0.8333, 0.1182], ["C", 0.0, 0.3333, 0.1182], ["Si", 0.1667, 0.6667, 0.1576], ["Si", 0.3333, 0.0, 0.1576], ["Si", 0.1667, 0.1667, 0.1576], ["Si", 0.3333, 0.5, 0.1576], ["Si", 0.5, 0.8333, 0.1576], ["Si", 0.5, 0.3333, 0.1576], ["Si", 0.6667, 0.6667, 0.1576], ["Si", 0.8333, 0.0, 0.1576], ["Si", 0.6667, 0.1667, 0.1576], ["Si", 0.8333, 0.5, 0.1576], ["Si", 0.0, 0.8333, 0.1576], ["Si", 0.0, 0.3333, 0.1576], ["C", 1.0, 0.5, 0.1706], ["C", 0.1667, 0.8333, 0.1706], ["C", 0.0, 0.0, 0.1706], ["C", 0.1667, 0.3333, 0.1706], ["C", 0.3333, 0.6667, 0.1706], ["C", 0.3333, 0.1667, 0.1706], ["C", 0.5, 0.5, 0.1706], ["C", 0.6667, 0.8333, 0.1706], ["C", 0.5, 1.0, 0.1706], ["C", 0.6667, 0.3333, 0.1706], ["C", 0.8333, 0.6667, 0.1706], ["C", 0.8333, 0.1667, 0.1706], ["Si", 1.0, 0.5, 0.2101], ["Si", 0.1667, 0.8333, 0.2101], ["Si", 0.0, 0.0, 0.2101], ["Si", 0.1667, 0.3333, 0.2101], ["Si", 0.3333, 0.6667, 0.2101], ["Si", 0.3333, 0.1667, 0.2101], ["Si", 0.5, 0.5, 0.2101], ["Si", 0.6667, 0.8333, 0.2101], ["Si", 0.5, 1.0, 0.2101], ["Si", 0.6667, 0.3333, 0.2101], ["Si", 0.8333, 0.6667, 0.2101], ["Si", 0.8333, 0.1667, 0.2101], ["C", 0.1667, 0.6667, 0.2233], ["C", 0.3333, 0.0, 0.2233], ["C", 0.1667, 0.1667, 0.2233], ["C", 0.3333, 0.5, 0.2233], ["C", 0.5, 0.8333, 0.2233], ["C", 0.5, 0.3333, 0.2233], ["C", 0.6667, 0.6667, 0.2233], ["C", 0.8333, 0.0, 0.2233], ["C", 0.6667, 0.1667, 0.2233], ["C", 0.8333, 0.5, 0.2233], ["C", 0.0, 0.8333, 0.2233], ["C", 0.0, 0.3333, 0.2233], ["H", 0.1667, 0.6667, 0.2456], ["H", 0.3333, 0.0, 0.2456], ["H", 0.1667, 0.1667, 0.2456], ["H", 0.3333, 0.5, 0.2456], ["H", 0.5, 0.8333, 0.2456], ["H", 0.5, 0.3333, 0.2456], ["H", 0.6667, 0.6667, 0.2456], ["H", 0.8333, 0.0, 0.2456], ["H", 0.6667, 0.1667, 0.2456], ["H", 0.8333, 0.5, 0.2456], ["H", 0.0, 0.8333, 0.2456], ["H", 0.0, 0.3333, 0.2456], ["O", 0.8317, 0.3198, 0.6453], ["O", 0.3304, 0.6186, 0.6803], ["O", 0.204, 0.4401, 0.8027], ["Si", 0.9965, 0.3683, 0.6227], ["O", 0.8237, 0.7558, 0.9102], ["O", 0.1624, 0.3556, 0.9671], ["Sr", 0.1629, 0.1985, 0.786], ["Si", 0.7999, 0.6181, 0.9295], ["O", 0.6924, 0.4802, 0.6471], ["Si", 0.6918, 0.3299, 0.6366], ["Sr", 0.3804, 0.3203, 0.7152], ["O", 0.8277, 0.6664, 0.9627], ["Si", 0.8869, 0.0874, 0.8883], ["Si", 0.0265, 0.995, 0.7277], ["O", 0.4807, 0.5017, 0.9656], ["O", 0.5997, 0.8229, 0.7497], ["O", 0.2664, 0.5246, 0.8728], ["Si", 0.3067, 0.5075, 0.9032], ["Sr", 0.8713, 0.6432, 0.6852], ["Si", 0.9564, 0.7488, 0.7684], ["O", 0.2521, 0.0766, 0.6597], ["O", 0.6555, 0.4531, 0.712], ["O", 0.823, 0.1895, 0.8819], ["Si", 0.4847, 0.5009, 0.932], ["O", 0.7716, 0.1572, 0.772], ["Si", 0.7462, 0.4642, 0.7388], ["O", 0.1814, 0.8493, 0.9669], ["O", 0.996, 0.0816, 0.6644], ["O", 0.8679, 0.2026, 0.6058], ["O", 0.0452, 0.1519, 0.8734], ["O", 0.3231, 0.6626, 0.7663], ["Sr", 0.5725, 0.9683, 0.8657], ["O", 0.1, 0.457, 0.6497], ["Si", 0.0797, 0.9977, 0.6679], ["O", 0.5299, 0.1428, 0.8919], ["O", 0.8575, 0.6899, 0.6047], ["O", 0.7493, 0.6837, 0.8535], ["O", 0.5081, 0.8382, 0.6492], ["O", 0.4664, 0.6322, 0.9168], ["O", 0.1189, 0.1639, 0.7328], ["O", 0.1302, 0.0639, 0.8276], ["O", 0.4556, 0.96, 0.6073], ["O", 0.0007, 0.9802, 0.6049], ["O", 0.8928, 0.5524, 0.9174], ["O", 0.4319, 0.5487, 0.7297], ["Sr", 0.2135, 0.8187, 0.8233], ["Sr", 0.6864, 0.8033, 0.8146], ["Si", 0.3591, 0.0458, 0.8894], ["O", 0.0002, 0.8409, 0.6497], ["O", 0.6809, 0.0273, 0.8206], ["O", 0.3421, 0.677, 0.6053], ["Sr", 0.0476, 0.3911, 0.8461], ["O", 0.8778, 0.0503, 0.9213], ["Si", 0.3814, 0.1922, 0.6403], ["O", 0.5718, 0.6316, 0.6593], ["O", 0.4677, 0.9983, 0.9649], ["O", 0.3345, 0.378, 0.9164], ["O", 0.6147, 0.8265, 0.6949], ["O", 0.9849, 0.0079, 0.9666], ["O", 0.7219, 0.0751, 0.7197], ["O", 0.2732, 0.1226, 0.8766], ["Si", 0.4979, 0.7204, 0.6722], ["Si", 0.7152, 0.1708, 0.8043], ["O", 0.1337, 0.3492, 0.6067], ["O", 0.6661, 0.3282, 0.9653], ["Si", 0.1633, 0.4998, 0.9553], ["O", 0.8843, 0.6321, 0.7404], ["O", 0.7846, 0.9233, 0.8742], ["O", 0.6287, 0.4974, 0.9236], ["O", 0.3805, 0.2385, 0.7665], ["Si", 0.3823, 0.8113, 0.6262], ["O", 0.5345, 0.1964, 0.6478], ["Sr", 0.8231, 0.5425, 0.8231], ["O", 0.1447, 0.8376, 0.6039], ["Sr", 0.1176, 0.6904, 0.8931], ["O", 0.9897, 0.4937, 0.6039], ["O", 0.0477, 0.9115, 0.7545], ["O", 0.5599, 0.1752, 0.799], ["Sr", 0.0974, 0.5642, 0.7417], ["O", 0.018, 0.4974, 0.9667], ["O", 0.6804, 0.857, 0.6061], ["Si", 0.3378, 0.6007, 0.7989], ["O", 0.6996, 0.8694, 0.9646], ["O", 0.8361, 0.7349, 0.7894], ["O", 0.2904, 0.9743, 0.9205], ["O", 0.32, 0.9056, 0.8699], ["O", 0.6697, 0.3338, 0.6038], ["Si", 0.1193, 0.0586, 0.8607], ["O", 0.3059, 0.6448, 0.9671], ["Si", 0.8477, 0.0152, 0.9536], ["Sr", 0.7346, 0.2888, 0.9218], ["O", 0.0131, 0.8894, 0.8715], ["O", 0.0389, 0.6126, 0.8473], ["O", 0.8354, 0.1527, 0.9665], ["O", 0.6659, 0.4152, 0.7691], ["O", 0.8506, 0.9212, 0.7244], ["Si", 0.5502, 0.4994, 0.6397], ["O", 0.5602, 0.1665, 0.7442], ["O", 0.5234, 0.512, 0.6071], ["O", 0.07, 0.934, 0.6997], ["O", 0.2413, 0.7519, 0.6468], ["O", 0.3885, 0.7271, 0.821], ["Si", 0.4674, 0.655, 0.7547], ["O", 0.0818, 0.6125, 0.6919], ["O", 0.3236, 0.1397, 0.966], ["O", 0.8274, 0.3622, 0.7345], ["O", 0.3432, 0.1721, 0.6074], ["O", 0.064, 0.699, 0.7808], ["O", 0.4107, 0.351, 0.6514], ["Si", 0.0002, 0.8348, 0.6159], ["Si", 0.5285, 0.2441, 0.7715], ["Si", 0.6965, 0.9116, 0.723], ["O", 0.8317, 0.3212, 0.8171], ["Si", 0.3191, 0.9944, 0.9535], ["O", 0.1713, 0.507, 0.9218], ["Sr", 0.7735, 0.0258, 0.6432], ["Si", 0.8356, 0.7978, 0.8773], ["O", 0.4902, 0.6038, 0.7863], ["Si", 0.7225, 0.1879, 0.7423], ["Si", 0.1791, 0.6067, 0.6671]]}, "structure_after_r2scan": {"lattice_angstrom": [[9.228, 5.328, 0.0], [-9.228, 5.328, 0.0], [0.0, 0.0, 47.933]], "sites_fractional": [["Si", 0.9995, 0.5003, 0.5701], ["Si", 0.1646, 0.8329, 0.5699], ["Si", 0.9993, 0.9978, 0.5713], ["Si", 0.1607, 0.335, 0.5734], ["Si", 0.3363, 0.6662, 0.5713], ["Si", 0.3352, 0.1669, 0.5727], ["Si", 0.5046, 0.5017, 0.5729], ["Si", 0.6693, 0.8361, 0.5731], ["Si", 0.4928, 0.9899, 0.573], ["Si", 0.6679, 0.3318, 0.5706], ["Si", 0.8335, 0.6665, 0.5703], ["Si", 0.8395, 0.1712, 0.572], ["C", 0.1686, 0.6673, 0.5586], ["C", 0.3333, 0.0005, 0.559], ["C", 0.1675, 0.1683, 0.5607], ["C", 0.3342, 0.4976, 0.5603], ["C", 0.5007, 0.8321, 0.5584], ["C", 0.5004, 0.3333, 0.5593], ["C", 0.6671, 0.6673, 0.559], ["C", 0.8362, 0.0029, 0.559], ["C", 0.6643, 0.1609, 0.5603], ["C", 0.8327, 0.4998, 0.5579], ["C", 0.9992, 0.8331, 0.5569], ["C", 0.0, 0.3352, 0.5571], ["Si", 0.1672, 0.6667, 0.5191], ["Si", 0.3337, 0.0003, 0.5193], ["Si", 0.1667, 0.1672, 0.52], ["Si", 0.3335, 0.4993, 0.5199], ["Si", 0.5004, 0.8334, 0.5193], ["Si", 0.4997, 0.3335, 0.5195], ["Si", 0.6664, 0.6667, 0.5195], ["Si", 0.8339, 0.0007, 0.5195], ["Si", 0.6659, 0.1645, 0.5198], ["Si", 0.8331, 0.5, 0.5188], ["Si", 0.9995, 0.8333, 0.5184], ["Si", 0.0, 0.3333, 0.5187], ["C", 0.1667, 0.5, 0.5062], ["C", 0.3333, 0.8333, 0.5062], ["C", 0.1667, 1.0, 0.5062], ["C", 0.3333, 0.3333, 0.5062], ["C", 0.5, 0.6667, 0.5062], ["C", 0.5, 0.1667, 0.5062], ["C", 0.6667, 0.5, 0.5062], ["C", 0.8333, 0.8333, 0.5062], ["C", 0.6667, 1.0, 0.5062], ["C", 0.8333, 0.3333, 0.5062], ["C", 0.0, 0.6667, 0.5062], ["C", 0.0, 0.1667, 0.5062], ["Si", 0.1667, 0.5, 0.4667], ["Si", 0.3333, 0.8333, 0.4667], ["Si", 0.1667, 1.0, 0.4667], ["Si", 0.3333, 0.3333, 0.4667], ["Si", 0.5, 0.6667, 0.4667], ["Si", 0.5, 0.1667, 0.4667], ["Si", 0.6667, 0.5, 0.4667], ["Si", 0.8333, 0.8333, 0.4667], ["Si", 0.6667, 1.0, 0.4667], ["Si", 0.8333, 0.3333, 0.4667], ["Si", 0.0, 0.6667, 0.4667], ["Si", 0.0, 0.1667, 0.4667], ["C", 0.1667, 0.6667, 0.4535], ["C", 0.3333, 0.0, 0.4535], ["C", 0.1667, 0.1667, 0.4535], ["C", 0.3333, 0.5, 0.4535], ["C", 0.5, 0.8333, 0.4535], ["C", 0.5, 0.3333, 0.4535], ["C", 0.6667, 0.6667, 0.4535], ["C", 0.8333, 0.0, 0.4535], ["C", 0.6667, 0.1667, 0.4535], ["C", 0.8333, 0.5, 0.4535], ["C", 0.0, 0.8333, 0.4535], ["C", 0.0, 0.3333, 0.4535], ["Si", 0.1667, 0.6667, 0.4141], ["Si", 0.3333, 0.0, 0.4141], ["Si", 0.1667, 0.1667, 0.4141], ["Si", 0.3333, 0.5, 0.4141], ["Si", 0.5, 0.8333, 0.4141], ["Si", 0.5, 0.3333, 0.4141], ["Si", 0.6667, 0.6667, 0.4141], ["Si", 0.8333, 0.0, 0.4141], ["Si", 0.6667, 0.1667, 0.4141], ["Si", 0.8333, 0.5, 0.4141], ["Si", 0.0, 0.8333, 0.4141], ["Si", 0.0, 0.3333, 0.4141], ["C", 1.0, 0.5, 0.4011], ["C", 0.1667, 0.8333, 0.4011], ["C", 0.0, 0.0, 0.4011], ["C", 0.1667, 0.3333, 0.4011], ["C", 0.3333, 0.6667, 0.4011], ["C", 0.3333, 0.1667, 0.4011], ["C", 0.5, 0.5, 0.4011], ["C", 0.6667, 0.8333, 0.4011], ["C", 0.5, 1.0, 0.4011], ["C", 0.6667, 0.3333, 0.4011], ["C", 0.8333, 0.6667, 0.4011], ["C", 0.8333, 0.1667, 0.4011], ["Si", 1.0, 0.5, 0.3616], ["Si", 0.1667, 0.8333, 0.3616], ["Si", 0.0, 0.0, 0.3616], ["Si", 0.1667, 0.3333, 0.3616], ["Si", 0.3333, 0.6667, 0.3616], ["Si", 0.3333, 0.1667, 0.3616], ["Si", 0.5, 0.5, 0.3616], ["Si", 0.6667, 0.8333, 0.3616], ["Si", 0.5, 1.0, 0.3616], ["Si", 0.6667, 0.3333, 0.3616], ["Si", 0.8333, 0.6667, 0.3616], ["Si", 0.8333, 0.1667, 0.3616], ["C", 0.1667, 0.6667, 0.3484], ["C", 0.3333, 0.0, 0.3484], ["C", 0.1667, 0.1667, 0.3484], ["C", 0.3333, 0.5, 0.3484], ["C", 0.5, 0.8333, 0.3484], ["C", 0.5, 0.3333, 0.3484], ["C", 0.6667, 0.6667, 0.3484], ["C", 0.8333, 0.0, 0.3484], ["C", 0.6667, 0.1667, 0.3484], ["C", 0.8333, 0.5, 0.3484], ["C", 0.0, 0.8333, 0.3484], ["C", 0.0, 0.3333, 0.3484], ["H", 0.1667, 0.6667, 0.3261], ["H", 0.3333, 0.0, 0.3261], ["H", 0.1667, 0.1667, 0.3261], ["H", 0.3333, 0.5, 0.3261], ["H", 0.5, 0.8333, 0.3261], ["H", 0.5, 0.3333, 0.3261], ["H", 0.6667, 0.6667, 0.3261], ["H", 0.8333, 0.0, 0.3261], ["H", 0.6667, 0.1667, 0.3261], ["H", 0.8333, 0.5, 0.3261], ["H", 0.0, 0.8333, 0.3261], ["H", 0.0, 0.3333, 0.3261], ["Si", 0.9992, 0.4987, 0.0007], ["Si", 0.1668, 0.8333, 0.001], ["Si", 0.999, 0.0003, 0.0007], ["Si", 0.1658, 0.3339, 0.0011], ["Si", 0.3309, 0.6649, 0.0011], ["Si", 0.333, 0.1642, 0.9998], ["Si", 0.4977, 0.5002, 0.9993], ["Si", 0.6686, 0.8351, 0.0], ["Si", 0.4966, 0.0001, 0.9998], ["Si", 0.6666, 0.3325, 0.9973], ["Si", 0.8333, 0.6649, 0.9971], ["Si", 0.8313, 0.1658, 0.0017], ["C", 0.1652, 0.6665, 0.0138], ["C", 0.3325, 0.9996, 0.0143], ["C", 0.167, 0.1669, 0.0124], ["C", 0.3333, 0.4997, 0.0139], ["C", 0.4997, 0.8332, 0.0119], ["C", 0.4991, 0.3336, 0.0117], ["C", 0.6673, 0.6664, 0.0115], ["C", 0.833, 0.9997, 0.0144], ["C", 0.6642, 0.1653, 0.0127], ["C", 0.8331, 0.5005, 0.0118], ["C", 0.998, 0.8319, 0.012], ["C", 0.9981, 0.332, 0.0139], ["Si", 0.1661, 0.6667, 0.0528], ["Si", 0.3335, 0.0002, 0.0529], ["Si", 0.167, 0.1669, 0.0524], ["Si", 0.3335, 0.4998, 0.0528], ["Si", 0.5001, 0.8334, 0.0522], ["Si", 0.4999, 0.3332, 0.0517], ["Si", 0.6671, 0.6665, 0.0518], ["Si", 0.8331, 0.9997, 0.0531], ["Si", 0.6658, 0.1664, 0.0522], ["Si", 0.8331, 0.5003, 0.0517], ["Si", 0.999, 0.8324, 0.052], ["Si", 0.9994, 0.333, 0.0529], ["C", 0.1667, 0.5, 0.0655], ["C", 0.3333, 0.8333, 0.0655], ["C", 0.1667, 1.0, 0.0655], ["C", 0.3333, 0.3333, 0.0655], ["C", 0.5, 0.6667, 0.0655], ["C", 0.5, 0.1667, 0.0655], ["C", 0.6667, 0.5, 0.0655], ["C", 0.8333, 0.8333, 0.0655], ["C", 0.6667, 1.0, 0.0655], ["C", 0.8333, 0.3333, 0.0655], ["C", 0.0, 0.6667, 0.0655], ["C", 0.0, 0.1667, 0.0655], ["Si", 0.1667, 0.5, 0.1051], ["Si", 0.3333, 0.8333, 0.1051], ["Si", 0.1667, 1.0, 0.1051], ["Si", 0.3333, 0.3333, 0.1051], ["Si", 0.5, 0.6667, 0.1051], ["Si", 0.5, 0.1667, 0.1051], ["Si", 0.6667, 0.5, 0.1051], ["Si", 0.8333, 0.8333, 0.1051], ["Si", 0.6667, 1.0, 0.1051], ["Si", 0.8333, 0.3333, 0.1051], ["Si", 0.0, 0.6667, 0.1051], ["Si", 0.0, 0.1667, 0.1051], ["C", 0.1667, 0.6667, 0.1182], ["C", 0.3333, 0.0, 0.1182], ["C", 0.1667, 0.1667, 0.1182], ["C", 0.3333, 0.5, 0.1182], ["C", 0.5, 0.8333, 0.1182], ["C", 0.5, 0.3333, 0.1182], ["C", 0.6667, 0.6667, 0.1182], ["C", 0.8333, 0.0, 0.1182], ["C", 0.6667, 0.1667, 0.1182], ["C", 0.8333, 0.5, 0.1182], ["C", 0.0, 0.8333, 0.1182], ["C", 0.0, 0.3333, 0.1182], ["Si", 0.1667, 0.6667, 0.1576], ["Si", 0.3333, 0.0, 0.1576], ["Si", 0.1667, 0.1667, 0.1576], ["Si", 0.3333, 0.5, 0.1576], ["Si", 0.5, 0.8333, 0.1576], ["Si", 0.5, 0.3333, 0.1576], ["Si", 0.6667, 0.6667, 0.1576], ["Si", 0.8333, 0.0, 0.1576], ["Si", 0.6667, 0.1667, 0.1576], ["Si", 0.8333, 0.5, 0.1576], ["Si", 0.0, 0.8333, 0.1576], ["Si", 0.0, 0.3333, 0.1576], ["C", 1.0, 0.5, 0.1706], ["C", 0.1667, 0.8333, 0.1706], ["C", 0.0, 0.0, 0.1706], ["C", 0.1667, 0.3333, 0.1706], ["C", 0.3333, 0.6667, 0.1706], ["C", 0.3333, 0.1667, 0.1706], ["C", 0.5, 0.5, 0.1706], ["C", 0.6667, 0.8333, 0.1706], ["C", 0.5, 1.0, 0.1706], ["C", 0.6667, 0.3333, 0.1706], ["C", 0.8333, 0.6667, 0.1706], ["C", 0.8333, 0.1667, 0.1706], ["Si", 1.0, 0.5, 0.2101], ["Si", 0.1667, 0.8333, 0.2101], ["Si", 0.0, 0.0, 0.2101], ["Si", 0.1667, 0.3333, 0.2101], ["Si", 0.3333, 0.6667, 0.2101], ["Si", 0.3333, 0.1667, 0.2101], ["Si", 0.5, 0.5, 0.2101], ["Si", 0.6667, 0.8333, 0.2101], ["Si", 0.5, 1.0, 0.2101], ["Si", 0.6667, 0.3333, 0.2101], ["Si", 0.8333, 0.6667, 0.2101], ["Si", 0.8333, 0.1667, 0.2101], ["C", 0.1667, 0.6667, 0.2233], ["C", 0.3333, 0.0, 0.2233], ["C", 0.1667, 0.1667, 0.2233], ["C", 0.3333, 0.5, 0.2233], ["C", 0.5, 0.8333, 0.2233], ["C", 0.5, 0.3333, 0.2233], ["C", 0.6667, 0.6667, 0.2233], ["C", 0.8333, 0.0, 0.2233], ["C", 0.6667, 0.1667, 0.2233], ["C", 0.8333, 0.5, 0.2233], ["C", 0.0, 0.8333, 0.2233], ["C", 0.0, 0.3333, 0.2233], ["H", 0.1667, 0.6667, 0.2456], ["H", 0.3333, 0.0, 0.2456], ["H", 0.1667, 0.1667, 0.2456], ["H", 0.3333, 0.5, 0.2456], ["H", 0.5, 0.8333, 0.2456], ["H", 0.5, 0.3333, 0.2456], ["H", 0.6667, 0.6667, 0.2456], ["H", 0.8333, 0.0, 0.2456], ["H", 0.6667, 0.1667, 0.2456], ["H", 0.8333, 0.5, 0.2456], ["H", 0.0, 0.8333, 0.2456], ["H", 0.0, 0.3333, 0.2456], ["O", 0.8377, 0.3217, 0.6455], ["O", 0.3316, 0.615, 0.6821], ["O", 0.2018, 0.3987, 0.7964], ["Si", 0.9983, 0.3659, 0.6227], ["O", 0.8703, 0.7636, 0.9091], ["O", 0.1654, 0.3544, 0.9669], ["Sr", 0.1681, 0.1589, 0.7858], ["Si", 0.8172, 0.6197, 0.9295], ["O", 0.6915, 0.4742, 0.648], ["Si", 0.6955, 0.327, 0.6368], ["Sr", 0.3981, 0.2623, 0.7155], ["O", 0.8386, 0.6683, 0.9627], ["Si", 0.9237, 0.0905, 0.8919], ["Si", 0.0349, 0.9549, 0.7272], ["O", 0.49, 0.5106, 0.9654], ["O", 0.6306, 0.7689, 0.7505], ["O", 0.2824, 0.5296, 0.8721], ["Si", 0.3166, 0.5121, 0.9029], ["Sr", 0.8627, 0.6183, 0.6891], ["Si", 0.972, 0.7096, 0.7703], ["O", 0.26, 0.0627, 0.6591], ["O", 0.6768, 0.3909, 0.7145], ["O", 0.8957, 0.2167, 0.8833], ["Si", 0.4995, 0.5165, 0.932], ["O", 0.768, 0.097, 0.7822], ["Si", 0.7596, 0.4108, 0.7429], ["O", 0.1838, 0.8478, 0.9668], ["O", 0.0031, 0.0582, 0.6681], ["O", 0.8677, 0.198, 0.6062], ["O", 0.0925, 0.1333, 0.889], ["O", 0.3471, 0.6093, 0.7591], ["Sr", 0.5787, 0.8935, 0.879], ["O", 0.1054, 0.4516, 0.6497], ["Si", 0.0896, 0.9759, 0.6689], ["O", 0.5571, 0.1038, 0.895], ["O", 0.856, 0.6823, 0.6047], ["O", 0.7729, 0.6842, 0.8543], ["O", 0.5133, 0.8325, 0.65], ["O", 0.4755, 0.6463, 0.9162], ["O", 0.118, 0.1224, 0.7338], ["O", 0.1385, 0.119, 0.8346], ["O", 0.457, 0.9547, 0.6075], ["O", 0.9959, 0.9706, 0.6059], ["O", 0.8951, 0.5363, 0.9183], ["O", 0.4783, 0.5075, 0.7242], ["Sr", 0.2507, 0.7755, 0.824], ["Sr", 0.6834, 0.769, 0.8124], ["Si", 0.3868, 0.0227, 0.8897], ["O", 0.0006, 0.8226, 0.6502], ["O", 0.6538, 0.9742, 0.8304], ["O", 0.3452, 0.673, 0.6055], ["Sr", 0.0661, 0.3625, 0.844], ["O", 0.8428, 0.0278, 0.9221], ["Si", 0.3847, 0.1837, 0.6397], ["O", 0.5695, 0.6228, 0.6596], ["O", 0.4705, 0.996, 0.9654], ["O", 0.3531, 0.3904, 0.9161], ["O", 0.6117, 0.8143, 0.6969], ["O", 0.9814, 0.006, 0.9665], ["O", 0.7631, 0.039, 0.7287], ["O", 0.3183, 0.1089, 0.8733], ["Si", 0.4986, 0.7131, 0.6731], ["Si", 0.6996, 0.1188, 0.8131], ["O", 0.1326, 0.3428, 0.6067], ["O", 0.6721, 0.3301, 0.9646], ["Si", 0.168, 0.4991, 0.9551], ["O", 0.8904, 0.5825, 0.7443], ["O", 0.8346, 0.9359, 0.8739], ["O", 0.6444, 0.5208, 0.9224], ["O", 0.3832, 0.1802, 0.7662], ["Si", 0.3883, 0.8068, 0.6266], ["O", 0.5387, 0.1908, 0.6475], ["Sr", 0.8225, 0.507, 0.8286], ["O", 0.1449, 0.8333, 0.6041], ["Sr", 0.1143, 0.6716, 0.8921], ["O", 0.9935, 0.4921, 0.604], ["O", 0.0435, 0.8685, 0.7545], ["O", 0.5482, 0.1228, 0.8033], ["Sr", 0.1122, 0.5365, 0.74], ["O", 0.0219, 0.4952, 0.9664], ["O", 0.676, 0.8475, 0.6059], ["Si", 0.3482, 0.5477, 0.7924], ["O", 0.6933, 0.862, 0.9657], ["O", 0.8574, 0.6963, 0.7929], ["O", 0.3015, 0.9705, 0.9203], ["O", 0.341, 0.8733, 0.8726], ["O", 0.6722, 0.3335, 0.6041], ["Si", 0.1538, 0.066, 0.8648], ["O", 0.3087, 0.6441, 0.9671], ["Si", 0.8391, 0.0071, 0.9549], ["Sr", 0.761, 0.2744, 0.9243], ["O", 0.0508, 0.8853, 0.868], ["O", 0.0513, 0.5842, 0.8463], ["O", 0.8327, 0.1488, 0.967], ["O", 0.6665, 0.3636, 0.772], ["O", 0.8597, 0.8622, 0.7184], ["Si", 0.5484, 0.4911, 0.6399], ["O", 0.5777, 0.113, 0.7492], ["O", 0.5223, 0.5059, 0.6074], ["O", 0.0993, 0.9122, 0.6998], ["O", 0.2471, 0.7468, 0.6474], ["O", 0.4051, 0.6745, 0.8145], ["Si", 0.494, 0.5993, 0.7506], ["O", 0.0799, 0.5991, 0.6921], ["O", 0.3242, 0.1357, 0.9657], ["O", 0.8473, 0.3141, 0.7437], ["O", 0.3437, 0.1657, 0.6072], ["O", 0.0999, 0.6813, 0.7797], ["O", 0.4103, 0.3403, 0.6513], ["Si", 0.9988, 0.8248, 0.6163], ["Si", 0.5316, 0.1915, 0.7742], ["Si", 0.7153, 0.8711, 0.7239], ["O", 0.8153, 0.2741, 0.8243], ["Si", 0.3228, 0.9917, 0.9534], ["O", 0.1799, 0.5067, 0.9216], ["Sr", 0.7922, 0.0103, 0.642], ["Si", 0.8756, 0.8044, 0.876], ["O", 0.4964, 0.5368, 0.7824], ["Si", 0.7418, 0.139, 0.7512], ["Si", 0.1814, 0.6005, 0.6673]]}, "definitions": "The barrier for holes is the channel's valence edge less the insulator's, and that for electrons is the insulator's conduction edge less the channel's. By our own rule, the glass's valence edge passes over one filled level for every 20 anions, which in oxides usually puts it 0.2 to 0.7 eV under the highest, and with nitrogen can put it further. Its conduction edge passes over up to as many empty levels that are spread over fewer than ten atoms.", "run_times": ["r²SCAN and HSE06 on the channel's crystal (8 atoms): 8 s on 16 vCPUs (Intel Xeon).", "melt, quench and vibrations of the glass with PET-MAD, 6 runs (108 atoms): 1,005 to 2,732 s each on 4 vCPUs (AMD EPYC, Intel Xeon).", "r²SCAN relaxation of the glass in the DFT code, 6 runs (108 atoms): 101 to 425 s each on 16 vCPUs (AMD EPYC, Intel Xeon).", "levels of the glass in the DFT code, once with HSE06 and twice with dielectric-dependent PBE0, 6 runs (108 atoms): 180 to 678 s each on 16 vCPUs (AMD EPYC, Intel Xeon).", "melt and quench of the insulator on the channel with PET-MAD, 10 runs (288 atoms): 872 to 1,787 s each on 16 vCPUs (AMD EPYC, Intel Xeon).", "r²SCAN relaxation of the stack in the DFT code, 10 runs (384 atoms): 221 to 599 s each on 16 vCPUs (AMD EPYC, Intel Xeon)."]}